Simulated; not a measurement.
{"formula": "ZrTi2Pd4As4", "space_group": "Pm", "property": "plasma frequency and Fermi velocity", "method": {"name": "r²SCAN", "program": "The DFT code and BoltzTraP2 26.3.1", "known_error": "In our tests on 28 metals, its plasma frequencies missed the measured ones by 13% in the median and were mostly too high, most of all in the magnets Fe and FeSn, at 1.7 and 2.6 times the measured."}, "notes": ["BoltzTraP2 interpolated the bands from 2178 irreducible k-points. The sums over the Fermi surface are at 300 K, without spin–orbit coupling. The plasma frequency is Drude's, unscreened. All electrons are taken to have one mean free path λ, which isn't calculated. Correlations that make electrons heavier are left out."], "caution": "Some of these results are doubtful; see the notes after them.", "values": {"plasma_frequency_eV": 0.87, "rms_fermi_velocity_1e5_m_per_s": 1.87, "resistivity_times_mean_free_path_1e-16_ohm_m2": 137, "lowest_plasma_frequency_eV": 0.63, "highest_plasma_frequency_eV": 0.97, "resistivity_times_mean_free_path_along_best_axis_1e-16_ohm_m2": 103, "resistivity_times_mean_free_path_along_worst_axis_1e-16_ohm_m2": 249}, "structure": {"cell": {"a": 6.413, "b": 3.866, "c": 7.617, "beta": 90.59}, "sites": [["Zr", "1a", 0, 0, 0], ["Ti", "1b", 0.0846, 0.5, 0.379], ["Ti", "1b", 0.5775, 0.5, 0.5043], ["Pd", "1a", 0.3942, 0, 0.2527], ["Pd", "1a", 0.9037, 0, 0.6282], ["Pd", "1b", 0.1795, 0.5, 0.7485], ["Pd", "1b", 0.6853, 0.5, 0.1236], ["As", "1a", 0.3139, 0, 0.5699], ["As", "1a", 0.7995, 0, 0.3194], ["As", "1b", 0.2854, 0.5, 0.0695], ["As", "1b", 0.7543, 0.5, 0.8029]], "relaxed_in": "r²SCAN", "starting_structure": "a calculated one from the Open Quantum Materials Database"}, "ground_state": {"method": "r²SCAN", "program": "dft", "energy_above_hull_meV_per_atom": 2, "magnetic_order": "none"}, "notes_on_the_results": {"notes": ["The plasma frequency is 0.97 eV at 17° from [101], 0.95 along b and 0.63 at 7° from [10−1], with a root mean square of 0.87. On their own k-mesh, these sums have 0.14 states per eV and atom at the Fermi level.", "The resistivity times λ is 103 × 10⁻¹⁶ Ω m² along b, 122 at 22° from [101] and 249 at 12° from [10−1], with a harmonic mean of 137.", "In this method it has few carriers, whose number rests on a slight overlap of the bands, so these figures are only rough."]}, "run_times": {"this_property": ["r²SCAN single point with band energies, 8 runs (11 atoms, 240 k-points): from 19 s (bands at 112 k-points) to 54 s (bands at 1,089 k-points) on 16 vCPUs (AMD EPYC), summing to 5.3 min.", "BoltzTraP2, band interpolation and Boltzmann transport, 4 runs (11 atoms, 4 bands): from 3 s (112 irreducible k-points) to 31 s (2,178 irreducible k-points) on 4 vCPUs (AMD EPYC), summing to 44 s.", "Together these used 88 vCPU-minutes."]}}